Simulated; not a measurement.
{"property": "core-level binding energies and their shifts (XPS)", "molecule": "Sb(OEt)3", "molecule_name": "triethoxoantimony", "structure_from": "One conformer of a single free molecule, which r²SCAN+rVV10 in our DFT code relaxed from the learned potential OrbMol's. Some such vapours are largely dimers, and some of these compounds may never have been made.", "series": ["Core levels of compounds of Sb, as free molecules, changing the ligands", "Core levels of the compounds M(OEt)3, as free molecules, changing the central atom M"], "definition": "A binding energy is the energy that takes one electron out of that atom's core shell, with the other electrons relaxed and the nuclei held, as in the main line of an X-ray photoelectron spectrum (XPS). It counts from the vacuum level. A shift is this line less the other, so that a positive one is a higher binding energy. Its initial-state part is the change in the depth of the shell's Kohn–Sham level without a hole, and its final-state part is the rest, which is negative where the hole is better screened. Satellites, multiplets and vibrations are left out.", "method": "Plane-wave PAW DFT in VASP 6.6.1, in r²SCAN, HSE06, RPBE and PBEsol, all on that one structure, with a cutoff of 450 eV, real-space projectors, Gaussian smearing of 0.05 eV and a cube 18 Å wide, with the Coulomb kernel cut off. The PAW files are Sb_d_GW, C, O and H. Each energy is the difference of two self-consistent total energies, with and without the hole (ΔSCF). The hole is spherical and has no spin, and the rest of the core is frozen. The runs have no spin. The electron leaves the molecule. With a hole the bands' fillings are held, with few or no empty bands, so VASP's warnings of too few bands and of their order are expected. The energy is minimised until a step gains under 3 meV, or for at most 40 steps (twice, if those still gain over 30), in PBEsol from the ground state's orbitals, and then in each other functional from the last one's. That aims at the state which grows out of the ground state, though where the hole pulls an empty level down, electrons can drift into it. Charges are Bader's, from critic2, and count the hole's own. They're only a rough guide to a shift, since a hole makes its atom's basin swell, and the border between two atoms of one element moves easily.", "scale": "The calculation gives only differences, so each functional is made to match one measured line of each element, which no shift depends on: Sb 3d5/2 at 528.2 eV from the Fermi level in antimony (as given by the X-Ray Data Booklet), with HSE06 made to match r²SCAN on SbH3 gas instead; C 1s at 290.84 eV in CH4 gas (as given by Wang and Chong, 2025); O 1s at 539.9 eV in H2O gas (as given by Ozaki et al., 2016). ", "known_errors": "Our lab check was on free molecules. r²SCAN missed 90 measured shifts between two gases or two atoms of one by 0.14 eV on average, or 7% of their mean size (HSE06 by 0.16 eV, RPBE by 0.21 eV and PBEsol by 0.17 eV), and by 0.8 at most, and had the right sign in 86 of the 86 of 0.2 eV or more. That met our own marks. It didn't cover all of this molecule's elements. The scale of Sb is set in a metallic crystal, and carries over to other materials less well. On such scales r²SCAN's binding energies of gases were off from measurements by -0.1 to +0.1 eV for Sn, -1.2 to -0.3 eV for Ti, -1.1 to -0.3 eV for Cr, +0.3 to +0.4 eV for Fe and +0.2 to +0.9 eV for Co (at most 0.3%), and no other element was tested. A distance between such a line and another element's has that error too, and shifts between like compounds should be surer. On the molecules by which we chose the PAW files, r²SCAN's shifts differed on average from those of all-electron PySCF, whose whole core relaxes, by 0.01 eV for Sb (0%; 3 molecules; 0.03 eV in the final-state part alone), 0.05 eV for C (1%; 10 molecules; 0.03 eV in the final-state part alone) and 0.03 eV for O (2%; 8 molecules; 0.05 eV in the final-state part alone). A line also depends on its structure: bonds 0.02 Å shorter moved one molecule's Hf 4f by 0.22 eV.", "lines": [{"line": "Sb 3d5/2", "atom": "Sb1", "which_is": "Sb bonded to 3 O", "atoms_like_it_with_itself": 1, "bond_lengths_ang": {"O": [1.94, 1.96, 1.97]}, "binding_energy_eV": {"r²SCAN": 535.89, "HSE06": 536.03, "RPBE": 535.73, "PBEsol": 535.83}, "shifts": [{"from": "free SbH3's Sb bonded to 3 H", "eV": {"r²SCAN": 0.35, "HSE06": 0.49, "RPBE": 0.22, "PBEsol": 0.28}, "initial-state_part_in_r²SCAN_eV": 0.72, "final-state_part_in_r²SCAN_eV": -0.37}], "in_r²SCAN": {"bader_charge_without_and_with_the_hole_e": [1.87, 2.25]}}, {"line": "C 1s", "atom": "C2", "which_is": "C bonded to 3 H and C", "atoms_like_it_with_itself": 3, "bond_lengths_ang": {"H": [1.09, 1.09, 1.09], "C": [1.51]}, "binding_energy_eV": {"r²SCAN": 290.44, "HSE06": 290.44, "RPBE": 290.38, "PBEsol": 290.47}, "shifts": [{"from": "free CH4's C bonded to 4 H", "eV": {"r²SCAN": -0.4, "HSE06": -0.4, "RPBE": -0.46, "PBEsol": -0.37}, "initial-state_part_in_r²SCAN_eV": 0.24, "final-state_part_in_r²SCAN_eV": -0.64}], "in_r²SCAN": {"bader_charge_without_and_with_the_hole_e": [0.01, -1.08], "range_of_the_like_atoms'_initial-state_shifts_from_this_one_eV": [-0.15, 0.11]}}, {"line": "C 1s", "atom": "C3", "which_is": "C bonded to 2 H, O and C", "atoms_like_it_with_itself": 3, "bond_lengths_ang": {"H": [1.1, 1.1], "O": [1.43], "C": [1.51]}, "binding_energy_eV": {"r²SCAN": 291.78, "HSE06": 291.81, "RPBE": 291.65, "PBEsol": 291.79}, "shifts": [{"from": "free CH4's C bonded to 4 H", "eV": {"r²SCAN": 0.94, "HSE06": 0.97, "RPBE": 0.81, "PBEsol": 0.95}, "initial-state_part_in_r²SCAN_eV": 1.83, "final-state_part_in_r²SCAN_eV": -0.89}], "in_r²SCAN": {"bader_charge_without_and_with_the_hole_e": [0.51, -0.57], "range_of_the_like_atoms'_initial-state_shifts_from_this_one_eV": [-0.11, 0.13]}}, {"line": "O 1s", "atom": "O4", "which_is": "O bonded to C and Sb", "atoms_like_it_with_itself": 3, "bond_lengths_ang": {"C": [1.43], "Sb": [1.94]}, "binding_energy_eV": {"r²SCAN": 536.96, "HSE06": 536.93, "RPBE": 536.84, "PBEsol": 537.1}, "shifts": [{"from": "free H2O's O bonded to 2 H", "eV": {"r²SCAN": -2.94, "HSE06": -2.97, "RPBE": -3.06, "PBEsol": -2.8}, "initial-state_part_in_r²SCAN_eV": -0.38, "final-state_part_in_r²SCAN_eV": -2.56}], "in_r²SCAN": {"bader_charge_without_and_with_the_hole_e": [-1.19, -0.69], "range_of_the_like_atoms'_initial-state_shifts_from_this_one_eV": [-0.02, 0.03]}}], "agreement_of_the_functionals": {"shifts_whose_sign_they_agree_on": 4, "shifts_whose_sign_they_disagree_on": 0, "their_mean_span": "0.19 eV, or 17% of the shifts' mean size"}, "structure": {"about": "In Å. The atoms with lines are numbered.", "atoms": ["Sb1 0.00 0.00 0.00", "C2 0.29 -3.98 -1.50", "C3 -0.21 -2.55 -1.50", "O4 -1.80 0.27 -0.69", "O 0.22 -1.92 -0.30", "H 1.38 -4.01 -1.46", "H -0.11 -4.52 -0.64", "H -0.03 -4.49 -2.41", "H 0.19 -2.01 -2.38", "H -1.30 -2.52 -1.56", "C -2.28 1.78 -2.52", "C -2.14 0.34 -2.08", "H -2.61 1.83 -3.57", "H -1.32 2.29 -2.45", "H -3.01 2.30 -1.91", "H -3.09 -0.19 -2.19", "H -1.39 -0.17 -2.69", "C 2.36 0.28 -3.50", "C 2.15 0.13 -2.01", "O 0.83 0.55 -1.70", "H 2.21 1.31 -3.81", "H 1.66 -0.35 -4.05", "H 3.38 -0.02 -3.78", "H 2.31 -0.91 -1.71", "H 2.88 0.75 -1.47"]}, "run_times": ["the ground state of a molecule in VASP, in PBEsol and then RPBE and then r²SCAN and then HSE06 (25 atoms): 768 s on 16 vCPUs (AMD EPYC).", "a core hole of a molecule in VASP, in PBEsol and then RPBE and then r²SCAN and then HSE06, 4 runs (25 atoms): 379 to 663 s each on 16 vCPUs (AMD EPYC, Intel Xeon)."]}